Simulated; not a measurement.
{"formula": "RuSi", "space_group": "P2_1/c", "property": "relaxed structure and formation energy", "method": {"name": "r²SCAN", "program": "dft", "known_error": "On alloys and other crystals with few anions or none in our tests, it missed measured formation enthalpies by 0.05 eV per atom and volumes by 1.5% on average. Its competing phases and elements may have used one too. Put on one zero, their energies agreed within 0.13 meV per atom in nine of ten, but about one magnetic run in fifty ended in another state."}, "notes": ["A learned potential took the relaxation's first steps, and DFT finished it. No distortion of lower symmetry was looked for, except any that an order of spins or orbitals brings, so the crystal may be unstable against one.", "The hull is built from a list of measured and predicted phases of these elements, in the same method. Most of those were relaxed by a learned potential and then loosely by DFT, which in a few left the potential's cell as it was.", "In our tests the cohesive energies of 22 transition metals missed by 0.4 eV per atom on average, and a compound carries its elements' errors in proportion.", "The states at the Fermi level are averaged over about 0.1 eV.", "The formation energy is relative to hcp Ru and diamond Si."], "structure": {"cell": {"a": 4.588, "b": 4.633, "c": 5.408, "beta": 116.04}, "sites": [["Ru", "4e", 0.1914, 0.1475, 0.3887], ["Si", "4e", 0.3008, 0.6517, 0.5637]], "relaxed_in": "r²SCAN", "before_relaxation": {"source": "a calculated one from the Alexandria database", "space_group": "P2_1/c", "cell": {"a": 4.618, "b": 4.673, "c": 5.442, "beta": 116.01}, "sites": [["Ru", "4e", 0.1913, 0.148, 0.389], ["Si", "4e", 0.3013, 0.6514, 0.5642]]}}, "values": {"formation_energy_eV_per_atom": -0.583, "energy_above_hull_meV_per_atom": 77, "cohesive_energy_eV_per_atom": 6.06, "band_gap_eV": 0.0, "states_at_fermi_level_per_eV_per_atom": 0.47, "unenhanced_sommerfeld_coefficient_mJ_per_K2_per_mol_of_atoms": 1.11, "density_g_per_cm3": 8.31, "volume_Å3_per_atom": 12.91, "magnetic_order": "none", "dimensions_of_bonding": 3, "is_polar": false, "nearest_neighbours_Å": {"Ru–Si": 2.42}, "neighbours": {"Ru": "7 Si at 2.42 to 2.85 Å and 6 Ru (3 at 2.87, 1 at 2.89 and 2 at 2.90 Å)", "Si": "7 Ru at 2.42 to 2.85 Å and 4 Si (1 at 2.63, 2 at 2.85 and 1 at 2.90 Å)"}, "lowest_mixture_of_other_formulas": [{"formula": "Ru4Si3", "space_group": "Pnma", "share_of_atoms": 0.583, "formation_energy_eV_per_atom": -0.555, "structure_is_from": "the Materials Project"}, {"formula": "Ru2Si3", "space_group": "Pbcn", "share_of_atoms": 0.417, "formation_energy_eV_per_atom": -0.623, "structure_is_from": "the Materials Project"}], "energy_above_that_mixture_meV_per_atom": 0}, "measured": ["Measured on RuSi (P213): band gap 0.31 eV (activated resistivity).", "Measured on RuSi (P213): band gap 0.26 eV (electrical transport).", "Measured on RuSi (cubic): density 8.246 g/cm³.", "Measured on RuSi (FeSi type, P213): density 8.25 g/cm³.", "Measured on RuSi (phase not stated): formation enthalpy -67 kJ/mol, or -0.347 eV/atom (298 K).", "Measured on RuSi (phase not stated): formation enthalpy -67 kJ/mol (298 K).", "Measured on RuSi (phase not stated): formation enthalpy -84.5 kJ/mol (298 K)."], "notes_on_the_results": {"notes": ["The crystal lies 77 meV per atom above another structure of this formula, one from the Materials Project in space group P2_13. That structure has a formation energy of −0.660 eV per atom and 13.0 Å³ per atom, and is listed with 8 atoms in its primitive cell. On its own mesh of k-points, that structure's gap is 0.3 eV in r²SCAN (a full calculation, which looks between those k-points, may find it up to 1 eV narrower, or closed). The Materials Project or the COD lists a sample in that space group.", "No lower state came from starting with parallel spins."]}, "run_times": {"relaxation_and_ground_state": ["The learned potential PET-MAD, first guess at the structure, which DFT may not use (8 atoms): 14 s on 4 vCPUs (AMD EPYC).", "r²SCAN single point, 4 runs (8 atoms): from 5 s (336 k-points, light settings) to 15 s (336 k-points, spin-polarised, light settings) on 4 vCPUs (AMD EPYC), summing to 40 s.", "r²SCAN single point (8 atoms, 864 k-points): 7 s on 16 vCPUs (AMD EPYC).", "r²SCAN relaxation, 2 runs (8 atoms): 11 s (392 k-points, 9 steps) and 17 s (864 k-points, 6 steps) on 16 vCPUs (AMD EPYC).", "r²SCAN single point with band energies (8 atoms, 440 k-points, bands at 574 k-points): 10 s on 16 vCPUs (AMD EPYC).", "Together these used 16 vCPU-minutes."]}}